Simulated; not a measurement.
{"formula": "Ca3Mg3Zn2", "space_group": "P-62m", "property": "relaxed structure and formation energy", "method": {"name": "r²SCAN", "program": "dft", "known_error": "On alloys and other crystals with few anions or none in our tests, it missed measured formation enthalpies by 0.05 eV per atom and volumes by 1.5% on average. Its competing phases and elements may have used any of our builds. Put on one zero, their energies agreed within 0.13 meV per atom in nine of ten, but about one magnetic run in fifty ended in another state."}, "notes": ["A learned potential took the relaxation's first steps, and DFT finished it. No distortion of lower symmetry was looked for, except any that an order of spins or orbitals brings, so the crystal may be unstable against one.", "The hull is built from a list of measured and predicted phases of these elements, in the same method. Most of those were relaxed by a learned potential and then loosely by DFT, which in a few left the potential's cell as it was.", "The states at the Fermi level are averaged over about 0.1 eV.", "The formation energy is relative to fcc Ca, hcp Mg and hcp Zn.", "Our list of phases has no other structure of this formula, so none was compared."], "structure": {"cell": {"a": 7.829, "c": 4.051}, "sites": [["Ca", "3f", 0.4117, 0, 0], ["Mg", "3g", 0.7637, 0, 0.5], ["Zn", "2d", "1/3", "2/3", 0.5]], "relaxed_in": "r²SCAN", "before_relaxation": {"source": "a calculated one from the Alexandria database", "space_group": "P-62m", "cell": {"a": 7.853, "c": 4.065}, "sites": [["Ca", "3f", 0.4115, 0, 0], ["Mg", "3g", 0.7629, 0, 0.5], ["Zn", "2d", "1/3", "2/3", 0.5]]}}, "values": {"formation_energy_eV_per_atom": -0.12, "energy_above_hull_meV_per_atom": 76, "cohesive_energy_eV_per_atom": 1.91, "band_gap_eV": 0.0, "states_at_fermi_level_per_eV_per_atom": 0.7, "unenhanced_sommerfeld_coefficient_mJ_per_K2_per_mol_of_atoms": 1.65, "density_g_per_cm3": 2.5, "volume_Å3_per_atom": 26.88, "magnetic_order": "none", "dimensions_of_bonding": 3, "is_polar": false, "nearest_neighbours_Å": {"Mg–Zn": 3.06, "Ca–Zn": 3.11}, "neighbours": {"Ca": "4 Zn at 3.11 Å and 6 Mg (2 at 3.42 and 4 at 3.46 Å)", "Mg": "2 Zn at 3.06 Å, 2 Mg at 3.20 Å and 6 Ca (2 at 3.42 and 4 at 3.46 Å)", "Zn": "3 Mg at 3.06 Å and 6 Ca at 3.11 Å"}, "lowest_mixture_of_other_formulas": [{"formula": "CaMg2", "space_group": "P6_3/mmc", "share_of_atoms": 0.562, "formation_energy_eV_per_atom": -0.131, "structure_is_from": "the Materials Project"}, {"formula": "CaZn", "space_group": "Pnma", "share_of_atoms": 0.25, "formation_energy_eV_per_atom": -0.252, "structure_is_by_analogy": true}, {"formula": "CaZn2", "space_group": "Imma", "share_of_atoms": 0.188, "formation_energy_eV_per_atom": -0.318, "structure_is_from": "the Materials Project"}], "energy_above_that_mixture_meV_per_atom": 76}, "notes_on_the_results": {"notes": ["The relaxation ended with a net 0.07 μB in its cell of 8 atoms, which counts as only a trace, so the final run had no spin."]}, "run_times": {"relaxation_and_ground_state": ["The learned potential PET-MAD, first guess at the structure, which DFT may not use (8 atoms): 18 s on 4 vCPUs (AMD EPYC).", "r²SCAN single point, 4 runs (8 atoms): from 8 s (225 k-points, light settings) to 21 s (54 k-points, spin-polarised) on 4 vCPUs (AMD EPYC), summing to 62 s.", "r²SCAN relaxation, 2 runs (8 atoms): 19 s (588 k-points, 6 steps) and 23 s (225 k-points, spin-polarised, 5 steps) on 16 vCPUs (AMD EPYC).", "r²SCAN single point with band energies (8 atoms, 250 k-points, bands at 120 k-points): 9 s on 16 vCPUs (AMD EPYC).", "Together these used 19 vCPU-minutes."]}}